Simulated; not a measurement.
{"formula": "AuNb(PO4)2", "space_group": "C2/m", "property": "band gap", "method": {"name": "HSE06, without phonons or spin–orbit coupling, but for the values that name the coupling", "program": "dft", "known_error": "In our tests on 25 oxides of early transition metals to which it gave 2 to 4 eV, HSE06 missed the measured gap, mostly an edge of absorption, by 0.4 eV on average, and was usually too wide."}, "notes": ["The change that spin–orbit coupling makes to the gap is from HSE06 made self-consistent with it.", "Coordinates of k are in the reciprocal axes of the conventional cell."], "structure": {"cell": {"a": 8.915, "b": 5.263, "c": 8.488, "beta": 103.99}, "sites": [["Au", "2a", 0, 0, 0], ["Nb", "2c", 0, 0, 0.5], ["P", "4i", 0.2963, 0, 0.2965], ["O", "4i", 0.1764, 0, 0.4017], ["O", "4i", 0.2245, 0, 0.118], ["O", "8j", 0.0998, 0.2649, 0.6534]], "relaxed_in": "r²SCAN", "starting_structure": "a calculated one from the Alexandria database"}, "values": {"band_gap_eV": 2.53, "gap_type": "indirect", "valence_top_at": "zone-boundary point k = (0.5, 0.5, −0.5)", "conduction_bottom_at": "Γ", "least_direct_gap_eV": 2.62, "least_direct_gap_at": "zone-boundary point k = (0, 0, 0.5)", "band_gap_with_spin_orbit_eV": 2.25, "least_direct_gap_with_spin_orbit_eV": 2.35}, "ground_state": {"method": "r²SCAN", "program": "dft", "energy_above_hull_meV_per_atom": 30, "band_gap_eV": 1.71, "band_gap_with_spin_orbit_eV": 1.39, "magnetic_order": "none"}, "run_times": {"this_property": ["HSE06 single point with band energies, 2 runs (12 atoms): 10 s (24 k-points, bands at 1 k-point) and 24 s (63 k-points, bands at 5 k-points) on 16 vCPUs (AMD EPYC).", "HSE06+SOC single point with band energies (12 atoms, 24 k-points, bands at 1 k-point): 76 s on 16 vCPUs (AMD EPYC).", "Together these used 29 vCPU-minutes."]}}